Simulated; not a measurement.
{"subject": "Diffusion of one Hf adatom on bare WC(0001), ending in W", "series": ["Adatoms on bare WC(0001), ending in W, in which the adatom changes", "Hf adatoms on bare faces of compounds and semiconductors, in which the substrate changes"], "substrate": "The cell has W₄₈C₃₆ and one adatom, in 10.07 × 10.07 Å at 120°, and is 24.0 Å high. The slab was cut from the bulk crystal, with 7 atomic layers, and W outermost on both sides. The lowest 3 are held at the bulk's places. Its lattice constants are r²SCAN+rVV10's. The clean slab was relaxed in each semilocal method, also from one random shake, which found nothing lower by over 0.02 eV.", "method": {"r²SCAN+rVV10": "Plane-wave PAW in the DFT code, with a cutoff of 450 eV (the middle of a smooth one), 3 × 3 k-points centred on Γ, Gaussian smearing of 0.15 eV extrapolated to zero, and a dipole correction. Spin is collinear, with a free moment. Each site and saddle is converged to 0.03 eV/Å on DFT's own forces, and each saddle's DFT curvature along its path is negative or nearly zero, unless a doubt says otherwise. Forces had an SCF tolerance of 1e-6 eV an atom, which is looser than the default. Each energy had the default, and the program's search for lower electronic states.", "rev-vdW-DF2": "Converged in the same way in the same cell, with a cutoff of 420 eV. Its points began at r²SCAN+rVV10's, and it had no search of its own for other sites or paths.", "RPBE": "Converged in the same way in the same cell, with a cutoff of 420 eV. Its points began at r²SCAN+rVV10's, and it had no search of its own for other sites or paths.", "search": "The learned potential PET-MAD-S v1.6.0 and then PET-OMAD-S v1.0.0, corrected to this case's 19 r²SCAN+rVV10 points, proposed the structures. From 6 unlike places it found 2 sites and traced 2 paths between sites. Exchange with the surface's atoms isn't covered. Every energy here is DFT's, but which sites a saddle joins, and the stability of each point in other directions, rest on that corrected potential.", "left_out": "The energies have no zero-point or thermal part, and no spin–orbit coupling. The cell is neutral, and the surface has no defects but those named."}, "known_errors": ["Against 87 measured barriers on flat faces, mostly of metals, r²SCAN+rVV10's median error is 26% (0.08 eV), more often too high than too low, which misses our mark of 20%. Between cases that share an adatom or a substrate and differ by over 0.1 eV, it has the right order in 169 of 186 pairs, with a mean error of 47% of the mean difference. The measurements have errors too, and those of different laboratories sometimes differ severalfold. Only 9 of them aren't on metals (Ge(001), Si(001), TiO2(110), graphene), and there the median error is 31% (0.09 eV), or 26% in PBEsol.", "Against 26 measured adsorption energies of metal atoms, nearly all on metals, r²SCAN+rVV10's median error is 26% (0.53 eV; always guessing the measured median gives 15%), and it binds too strongly in 21. That misses our mark of 10%.", "A harder search from other starts, begun on another potential, was made for 19 random cases of this sort (4 slower ones, on the less symmetric faces above all, had not ended, and may do worse). It changed 1 of 18 barriers by over 0.03 eV (+0.12 eV), and 3 more had a value in only one of the searches. Rearranged structures are only met by chance, and it met one over 0.1 eV below the usual search's lowest in 4 of those cases. In one its lowest site was 0.1 eV (3%) lower.", "Thicker or wider slabs of this sort weren't tried with an adatom."], "meanings": "An adsorption energy is from the clean slab and the free atom, and is negative where the atom binds. A barrier for hopping is the highest saddle on the lowest route that was found from the adatom's lowest site to a copy of it, less that site's energy. A structure counts as rearranged, and not as a site, if an atom of the slab has left its place, or if the adatom lies over 2 Å below where it would touch the slab from above (by covalent radii).", "energies_eV": {"barrier for hopping, in the easiest direction": {"r²SCAN+rVV10": 0.262, "rev-vdW-DF2": 0.157, "RPBE": 0.167}, "adsorption energy": {"r²SCAN+rVV10": -5.896, "rev-vdW-DF2": -5.519, "RPBE": -4.881}}, "agreement_between_methods": ["The barrier for hopping spans 0.105 eV among these 3 methods, or 54% of their mean size.", "The adsorption energy spans 1.015 eV among these 3 methods, or 19% of their mean size.", "They agree on the sign of each energy that more than one of them gives."], "rates_per_second": {"about": "At 25, 100, 250 and 400 °C, for crossing one copy of that saddle from the site that its barrier counts from, by transition-state theory with no tunnelling or recrossing. Every method takes r²SCAN+rVV10's prefactors, which treat the adatom alone, on a held slab, as a quantum harmonic oscillator. The prefactors haven't been checked against measurements, and an error of 0.1 eV in a barrier changes a rate 49-fold at 25 °C and 5.6-fold at 400 °C.", "hopping, in the easiest direction": {"prefactor": "1.5e12, 1.5e12, 1.5e12, 1.5e12 (from vibrations of 1.9, 1.9 and 4.7 THz at the site, and 2.5 and 4.6 THz across the saddle)", "note": "The barrier is under 3 kT from 400 °C in rev-vdW-DF2 and RPBE. The motion is then no longer by separate hops, and the rate is only a scale.", "r²SCAN+rVV10": "5.6e7, 4.3e8, 4.5e9, 1.6e10", "rev-vdW-DF2": "3.3e9, 1.1e10, 4.6e10, 1.0e11", "RPBE": "2.3e9, 8.3e9, 3.7e10, 8.4e10", "fastest_over_slowest": "60, 26, 10, 6.1"}}, "routes_in_r²SCAN+rVV10": {"barrier for hopping, in the easiest direction": "Routes of this height span the whole plane. On the corrected potential one of them has 2 moves, of 1.7 and 1.7 Å, and advances by (-2.5, 1.5) Å."}, "sites_and_saddles_in_r²SCAN+rVV10": {"lowest site": {"nearest_neighbours_A": "3 W at 2.72", "height_over_the_clean_slab's_outermost_atom_A": 2.11, "most_displaced_atom_of_the_slab": "W, by 0.05 Å", "adatom's_Bader_charge_e": 0.61, "adatom's_Hirshfeld_moment_muB": 1.07, "cell's_moment_muB": 1.91, "change_in_the_work_function_eV": -1.62, "atoms_around_the_adatom_A": "Hf 0.00 0.00 0.00; W 1.72 0.00 -2.10; W -0.86 -1.49 -2.10; W -0.86 1.49 -2.10; C 0.84 1.46 -3.45; C -1.68 0.00 -3.45; C 0.84 -1.46 -3.45; W 1.68 2.92 -2.09; W -3.37 0.00 -2.09; W 1.68 -2.92 -2.09"}, "saddle of the hop": {"energy_over_the_lowest_site_eV": 0.262, "nearest_neighbours_A": "2 W at 2.62", "height_over_the_clean_slab's_outermost_atom_A": 2.12, "most_displaced_atom_of_the_slab": "W, by 0.07 Å", "adatom's_Bader_charge_e": 0.66, "adatom's_Hirshfeld_moment_muB": 1.03, "cell's_moment_muB": 1.81, "change_in_the_work_function_eV": -1.53, "adatom's_rough_share_of_the_motion_along_the_path": 0.95, "atoms_around_the_adatom_A": "Hf 0.00 0.00 0.00; W 1.32 0.75 -2.14; W -1.31 -0.77 -2.14; W 1.25 -2.17 -2.08; W -1.25 2.17 -2.09; C 0.42 -0.73 -3.47; C 0.41 2.19 -3.48; C -2.11 0.74 -3.48"}, "other site 1": {"energy_over_the_lowest_site_eV": 0.055, "nearest_neighbours_A": "3 W at 2.72", "height_over_the_clean_slab's_outermost_atom_A": 2.13, "most_displaced_atom_of_the_slab": "W, by 0.04 Å", "adatom's_Bader_charge_e": 0.67, "adatom's_Hirshfeld_moment_muB": 1.13, "cell's_moment_muB": 2.27, "change_in_the_work_function_eV": -1.56, "atoms_around_the_adatom_A": "Hf 0.00 0.00 0.00; W -1.71 0.00 -2.12; W 0.86 -1.48 -2.12; W 0.86 1.49 -2.12; C 0.00 0.00 -3.47; W -1.67 -2.89 -2.12; W -1.67 2.89 -2.12; W 3.34 0.00 -2.12"}}, "clean_surface": {"work_function_eV": {"r²SCAN+rVV10": 5.18, "rev-vdW-DF2": 5.11, "RPBE": 4.81}, "top_layer's_d_band_centre_from_the_Fermi_level_eV": {"r²SCAN+rVV10": {"W": 0.45}}}, "free_atom": {"moment_muB": {"r²SCAN+rVV10": 2.0, "rev-vdW-DF2": 2.0, "RPBE": 2.0}}, "run_times": ["r²SCAN+rVV10 relaxation of a clean slab (84 atoms): 477 s on 16 vCPUs (Intel Xeon).", "search for sites and paths on the learned potential PET-MAD-S v1.6.0 (85 atoms): 236 s on 8 vCPUs (Intel Xeon).", "r²SCAN+rVV10 single points that steer the search in the DFT code, 3 runs (85 atoms): 13 to 19 s each on one H100.", "search for sites and paths on the learned potential PET-OMAD-S v1.0.0, corrected to the DFT points so far, 2 runs (85 atoms): 103 to 211 s each on 8 vCPUs (AMD EPYC, Intel Xeon).", "r²SCAN+rVV10 points that settle a minimum, and its search for lower states, in the DFT code, 2 runs (85 atoms): 40 to 52 s each on one H100.", "r²SCAN+rVV10 points that settle a saddle, and its search for lower states, in the DFT code (85 atoms): 71 s on one H100.", "r²SCAN+rVV10 single point of a clean slab, with the search for lower states, in the DFT code (84 atoms): 567 s on 16 vCPUs (AMD EPYC).", "r²SCAN+rVV10 states of a free atom in the DFT code (1 atoms): 61 s on 8 vCPUs (AMD EPYC).", "r²SCAN+rVV10 single points for the adatom's vibrations in the DFT code, 2 runs (85 atoms): 27 to 33 s each on one H100.", "rev-vdW-DF2 relaxation of a clean slab, 2 runs (84 atoms): 36 to 369 s each on 16 vCPUs (AMD EPYC).", "rev-vdW-DF2 single point of a clean slab, with the search for lower states, in the DFT code (84 atoms): 295 s on 16 vCPUs (AMD EPYC).", "rev-vdW-DF2 states of a free atom in the DFT code (1 atoms): 70 s on 8 vCPUs (Intel Xeon).", "rev-vdW-DF2 points that settle a minimum, and its search for lower states, in the DFT code, 2 runs (85 atoms): 31 to 39 s each on one H100.", "rev-vdW-DF2 points that settle a saddle, and its search for lower states, in the DFT code (85 atoms): 58 s on one H100.", "RPBE relaxation of a clean slab, 2 runs (84 atoms): 22 to 275 s each on 16 vCPUs (AMD EPYC).", "RPBE single point of a clean slab, with the search for lower states, in the DFT code (84 atoms): 259 s on 16 vCPUs (AMD EPYC).", "RPBE states of a free atom in the DFT code (1 atoms): 27 s on 8 vCPUs (AMD EPYC).", "RPBE points that settle a minimum, and its search for lower states, in the DFT code, 2 runs (85 atoms): 30 to 35 s each on one H100.", "RPBE points that settle a saddle, and its search for lower states, in the DFT code (85 atoms): 47 s on one H100."]}